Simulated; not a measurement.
{"formula": "Pb3P2S8", "space_group": "P2_13", "property": "refractive index and optical absorption", "method": {"name": "r²SCAN with spin–orbit coupling, by independent particles, with the shift that would give HSE06's gap without the coupling, and without excitons, local fields or phonons", "program": "dft", "known_error": "In our tests it missed 15 measured gaps of compounds of Tl, Pb or Bi by 0.4 eV on average, mostly too low, and eight refractive indices were 4% too high."}, "notes": ["Each transition is smeared by 0.1 eV, which limits how well an onset is placed.", "The remaining notes are on the crystal's structure and ground state.", "The gap in r²SCAN+rVV10 is typically 20 to 30% too narrow, by our tests.", "With spin–orbit coupling a gap in r²SCAN+rVV10 is usually too narrow, so it needn't be nearer the real one than the gap without."], "caution": "Some of these results are doubtful; see the notes after them.", "values": {"refractive_index_at_long_wavelengths": 2.65, "electronic_permittivity": 7.0, "refractive_index_at_589_nm": 2.9, "abbe_number": null, "onset_of_direct_absorption_at_1_per_μm_eV": 2.62, "onset_above_band_gap_eV": 0.04, "onset_of_direct_absorption_at_10_per_μm_eV": 2.92, "direct_absorption_at_589_nm_per_μm": 0, "efficiency_of_an_ideal_solar_cell_0.5_μm_thick_by_direct_absorption_percent": 9.9}, "structure": {"cell": {"a": 10.931}, "sites": [["Pb", "12b", 0.0071, 0.2753, 0.8878], ["P", "4a", 0.4014, 0.4014, 0.4014], ["P", "4a", 0.6765, 0.6765, 0.6765], ["S", "4a", 0.2936, 0.2936, 0.2936], ["S", "4a", 0.7864, 0.7864, 0.7864], ["S", "12b", 0.0081, 0.745, 0.342], ["S", "12b", 0.0197, 0.701, 0.0377]], "relaxed_in": "r²SCAN+rVV10", "starting_structure": "a calculated one from the Materials Project"}, "ground_state": {"method": "r²SCAN+rVV10", "program": "dft", "energy_above_hull_meV_per_atom": 0, "magnetic_order": "none"}, "notes_on_the_results": {"notes": ["Every transition is moved up by 0.50 eV, which without the coupling would make the least direct gap 3.03 eV, as in HSE06. The coupling narrows r²SCAN's least direct gap by 0.42 eV, to 2.11 eV, which the shift makes 2.61 eV. It narrows r²SCAN's band gap by 0.42 eV, and the same change turns the 3.00 eV in HSE06 into 2.58 eV.", "Up to 10 eV, the mean ε₂, smoothed by 0.1 eV, has a peak of 8.9 at 5.3 eV.", "The index rises by 0.3097 from 656 to 486 nm, for an Abbe number of 6.1, which doesn't count, since the crystal absorbs at or near those wavelengths.", "Sunlight (AM1.5G) offers 5.2 mA/cm² above the band gap of 2.58 eV, of which a film 500 nm thick on a mirror, with no reflection at its front, absorbs 4.7. With only the radiative loss of a perfect absorber with that gap, a film's efficiency would be 9.9%.", "Without the coupling, by the same functional and shift, absorption would reach 1 per μm at 3.10 eV, which is 0.10 eV above its band gap of 3.00 eV; the index at 589 nm would be 2.76; the Abbe number would be 10.8; a film's efficiency would be 3.6%.", "The remaining notes are on the crystal's structure and ground state.", "The ground state's band edges weren't searched for again with spin–orbit coupling, so its gap with that may be too wide."]}, "run_times": {"this_property": ["r²SCAN single point, 2 runs (52 atoms): 13 s (3×3×3 k-mesh) and 14 s (32 k-points) on 16 vCPUs (AMD EPYC).", "r²SCAN single point with band energies, 2 runs (52 atoms, 3×3×3 k-mesh): 32 s (bands at 15 k-points) and 33 s (bands at 19 k-points) on 16 vCPUs (AMD EPYC).", "HSE06 single point with band energies (52 atoms, 4 k-points, bands at 5 k-points): 63 s on 32 vCPUs (AMD EPYC).", "r²SCAN+SOC single point with band energies (52 atoms, 3×3×3 k-mesh, with a search for the band edges over many further k-points): 79 s on 16 vCPUs (AMD EPYC).", "r²SCAN+SOC single point with independent-particle optics (52 atoms, 3×3×3 k-mesh, 9×9×9 k-mesh for the optics, 872 bands): 31 min on 16 vCPUs (AMD EPYC).", "r²SCAN single point with independent-particle optics, 2 runs (52 atoms, 3×3×3 k-mesh, 436 bands): 82 s (k·p interpolation between the k-points) and 4.2 min (9×9×9 k-mesh for the optics) on 16 vCPUs (AMD EPYC).", "Together these used 11 vCPU-hours."]}}